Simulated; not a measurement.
{"formula": "Cs2AmBr6", "space_group": "P-3m1", "property": "orbital make-up of the electronic states", "method": {"name": "r²SCAN+rVV10, with Löwdin's projections of the states", "program": "our DFT code", "known_error": "In our tests on 61 crystals, our DFT code and VASP agreed within 0.05 eV on a centre and 1 point on a share nine times in ten, but another choice of orbitals often changes a share by 10 to 60% of itself, and typically moves a centre by 0.1 eV, or by 0.3 for an early metal's d and 0.7 for a metal's p."}, "notes": ["Our DFT code projects the states on free atoms' orbitals, made orthogonal by Löwdin's method, and our own script averages over energy, so counts and shares are approximate.", "A shell's centre is the mean energy of the middle 80% of its filled states, over all its element's atoms, and its marks are the means around their 10% and 90% points. Its count includes its share of the bonds, so a formally empty shell has one too.", "Energies are from the valence-band top, and states are counted down to −12 eV, or −17 for Cs 5p, Am 6d and Br 4p. A shell may have gaps between its marks, so its centre is a mean and needn't be a level. Weight in a distant band can pull a mark far out, and the centre too.", "In reality the 5f states of Am are much changed by spin–orbit coupling and by correlation, which are left out, so their figures are only a rough guide.", "The shares of the highest filled and the lowest empty state are means over any states that are degenerate with them. Those within 0.3 eV can differ, since a flatter band nearby can outweigh that state.", "The rest of the states lies in shells that aren't named, such as most elements' outer s, or in no orbital, as between the atoms. Most metals' empty p shells aren't projected on, so their neighbours' counts and shares take in part of that weight.", "The empty d shell of Cs isn't projected on, so the other atoms' shares take in part of that weight.", "The d shell of Am is wide enough to take in part of the neighbours' states, so its weight in the filled states can be too high.", "These states are calculated without spin–orbit coupling, which would split Br 4p and Cs 5p.", "The remaining notes are on the crystal's structure and ground state.", "Nearly all the compounds of Am from which the hull is built are copies of like elements' compounds, so a missing competing phase is likelier than usual.", "A partly filled 5f shell has several states in r²SCAN, and a calculation can end in one that is up to 0.1 eV per atom above the lowest, with another gap and another ranking of the magnetic orders. In our tests against measurement, r²SCAN bound trivalent americium too weakly, by about 0.8 eV for each Am atom, and tetravalent by 0.4. So it can make americium divalent where it really isn't.", "r²SCAN puts the filled 5f levels of americium too high and the empty ones too low, so the real gap may be much wider than r²SCAN's, as it was by 1.5 to 2 eV in our tests of three dioxides.", "r²SCAN+rVV10 can choose the wrong magnetic order, or give one to a crystal that really has none."], "caution": "The crystal's structure or ground state is in some doubt; see the notes after the results.", "values": {"filled_shells": {"Cs 5p": {"electrons_per_atom": 6.0, "centre_eV": -6.94, "lower_mark_eV": -7.0, "upper_mark_eV": -6.9}, "Am 6d": {"electrons_per_atom": 2.2, "centre_eV": null, "lower_mark_eV": null, "upper_mark_eV": -1.6}, "Am 5f": {"electrons_per_atom": 6.1, "centre_eV": -1.42, "lower_mark_eV": -2.2, "upper_mark_eV": -0.6}, "Br 4p": {"electrons_per_atom": 5.4, "centre_eV": -1.62, "lower_mark_eV": -2.7, "upper_mark_eV": -0.6}}, "shares_within_0.3_eV_of_the_valence_band_top_percent": {"Br 4p": 66, "Am 5f": 31, "the rest": 2}, "shares_within_0.3_eV_of_the_conduction_band_bottom_percent": {"Am 5f": 58, "Br 4p": 40, "the rest": 2}, "shares_of_the_highest_filled_state_percent": {"Br 4p": 74, "Am 5f": 24, "the rest": 2}, "shares_of_the_lowest_empty_state_percent": {"Am 5f": 69, "Br 4p": 28, "the rest": 3}, "other_spins_edge_below_the_valence_band_top_eV": 0.49, "other_spins_edge_above_the_conduction_band_bottom_eV": 2.54, "top_and_bottom_have_opposite_spins": false}, "structure": {"cell": {"a": 7.716, "c": 6.305}, "sites": [["Cs", "2d", "1/3", "2/3", 0.2534], ["Am", "1a", 0, 0, 0], ["Br", "6i", 0.1711, 0.8289, 0.7552]], "relaxed_in": "r²SCAN+rVV10", "starting_structure": "a guess, made by putting other elements into another crystal's structure, with its cell estimated from like compounds, by learned potentials and a fit to DFT's volumes"}, "ground_state": {"method": "r²SCAN+rVV10", "program": "our DFT code", "energy_above_hull_meV_per_atom": 11, "magnetic_order": "ferromagnetic", "kind_of_order_is_decided_in_this_method": false}, "notes_on_the_results": {"notes": ["Part of Am 6d lies far down, among the s bands, which pull its lower mark down to −13.9 eV, and can pull its centre too, which comes out at −4.58 eV, so neither is given as a value.", "The highest energy at which Cs 5p holds most of the states is −6.84 eV, and the next band begins 3.40 eV above that.", "The remaining notes are on the crystal's structure and ground state.", "Another structure of this formula, one built by analogy with a form of Cs₂NpBr₆, in space group Fm-3m, lies 8 meV per atom below the crystal.", "The ground state's moments on americium are the spins alone, without the orbital moments that spin–orbit coupling brings. The real moments on americium, and their order, may be quite different, or they may vanish.", "A distortion to a lower symmetry strains the crystal by up to 0.7% and shifts atoms by up to 0.04 Å, which is averaged out in the structure that is given."]}, "run_times": {"this_property": ["Our DFT code, r²SCAN+rVV10 single point with density of states (9 atoms, 5×5×5 k-mesh, 9×9×9 k-mesh for the density of states, spin-polarised): 1.9 min on 16 vCPUs (Intel Xeon)."]}}